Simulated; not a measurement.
{"series": "Ions by the loss of X from SiBr2X2, in the gas", "what_changes": "the ligand X", "about": "These values are gathered from the members' own records, and the series may have further members that aren't given here. A pair of members is compared in the methods that have both. The methods disagree on it if two put it in opposite orders, each by more than any stated margin, and it's otherwise too close to tell if one is within that margin. Signs are counted likewise. A percentage is null where the mean size is within the margin. Agreement between methods doesn't show that they're right.", "quantities": [{"quantity": "the threshold at 0 K of dissociative attachment, with the electron on what is lost, in eV", "methods_and_checks": ["A threshold is the least energy that an electron has to bring for the parts at rest, with no barrier or resonance calculated, and a negative one means that the step gives out energy. Single points in PySCF, in a triple-zeta basis with diffuse functions (quadruple zeta for CCSD(T)), on ωB97X-D3(BJ) structures, with a shared spin–orbit shift and, unless the value is vertical, zero-point energy. A member may never have been made. Each ion has the lowest form that any start reached. Other isomers weren't searched for, and may lie lower. Thresholds of attachment aren't checked against measurements."], "members": [{"member": "e⁻ + SiH2Br2 → SiHBr2 + H⁻ (X = H)", "ωB97M-V": 3.05, "PBE0-D3(BJ)": 3.0, "r²SCAN-D4": 2.9, "B2GP-PLYP-D3(BJ)": 3.19, "CCSD(T)": 3.1}, {"member": "e⁻ + SiMe2Br2 → SiMeBr2 + CH3⁻ (X = Me)", "ωB97M-V": 3.92, "PBE0-D3(BJ)": 3.82, "r²SCAN-D4": 3.69, "B2GP-PLYP-D3(BJ)": 3.85, "CCSD(T)": 3.85}, {"member": "e⁻ + SiF2Br2 → SiFBr2 + F⁻ (X = F)", "ωB97M-V": 3.3, "PBE0-D3(BJ)": 3.12, "r²SCAN-D4": 3.16, "B2GP-PLYP-D3(BJ)": 3.19, "CCSD(T)": 3.34}, {"member": "e⁻ + SiCl2Br2 → SiClBr2 + Cl⁻ (X = Cl)", "ωB97M-V": 1.03, "PBE0-D3(BJ)": 0.91, "r²SCAN-D4": 0.84, "B2GP-PLYP-D3(BJ)": 0.97, "CCSD(T)": 1.03}, {"member": "e⁻ + SiBr2I2 → SiBr2I + I⁻ (X = I)", "ωB97M-V": -0.04, "PBE0-D3(BJ)": -0.1, "r²SCAN-D4": -0.24, "B2GP-PLYP-D3(BJ)": -0.02, "CCSD(T)": -0.08}], "agreement": {"margin": 0.05, "all methods": {"on_each_member's_sign": {"agree": 4, "disagree": 0, "too_close_to_tell": 1}, "on_each_pair's_order": {"agree": 9, "disagree": 0, "too_close_to_tell": 1}}, "PBE0-D3(BJ) against ωB97M-V": {"on_each_member's_sign": {"agree": 4, "disagree": 0, "too_close_to_tell": 1}, "on_each_pair's_order": {"agree": 10, "disagree": 0}, "mean_difference": -0.102, "mean_absolute_difference_as_percent_of_the_mean_size": 4.5, "mean_absolute_difference_in_changes_between_members_as_percent_of_their_mean_size": 3.1}, "r²SCAN-D4 against ωB97M-V": {"on_each_member's_sign": {"agree": 4, "disagree": 0, "too_close_to_tell": 1}, "on_each_pair's_order": {"agree": 10, "disagree": 0}, "mean_difference": -0.182, "mean_absolute_difference_as_percent_of_the_mean_size": 8.0, "mean_absolute_difference_in_changes_between_members_as_percent_of_their_mean_size": 2.3}, "B2GP-PLYP-D3(BJ) against ωB97M-V": {"on_each_member's_sign": {"agree": 4, "disagree": 0, "too_close_to_tell": 1}, "on_each_pair's_order": {"agree": 9, "disagree": 0, "too_close_to_tell": 1}, "mean_difference": -0.016, "mean_absolute_difference_as_percent_of_the_mean_size": 3.5, "mean_absolute_difference_in_changes_between_members_as_percent_of_their_mean_size": 5.8}, "CCSD(T) against ωB97M-V": {"on_each_member's_sign": {"agree": 4, "disagree": 0, "too_close_to_tell": 1}, "on_each_pair's_order": {"agree": 10, "disagree": 0}, "mean_difference": -0.004, "mean_absolute_difference_as_percent_of_the_mean_size": 1.8, "mean_absolute_difference_in_changes_between_members_as_percent_of_their_mean_size": 3.1}}}, {"quantity": "the threshold at 0 K of dissociative ionisation, in eV", "methods_and_checks": ["A threshold is the least energy that an electron has to bring for the parts at rest, with no barrier or resonance calculated, and a negative one means that the step gives out energy. Single points in PySCF, in a triple-zeta basis with diffuse functions (quadruple zeta for CCSD(T)), on ωB97X-D3(BJ) structures, with a shared spin–orbit shift and, unless the value is vertical, zero-point energy. A member may never have been made. Each ion has the lowest form that any start reached. Other isomers weren't searched for, and may lie lower. The check that follows covers only the members that are marked as within it. On 16 measured thresholds of dissociative ionisation (of halomethanes, three hydrides and three carbonyls), ωB97M-V is off by a mean of 0.25 eV (2.1%), which passes the limit of 3% that was set beforehand, as do its trends."], "members": [{"member": "e⁻ + SiH2Br2 → SiHBr2⁺ + H + 2 e⁻ (X = H)", "ωB97M-V": 11.37, "PBE0-D3(BJ)": 11.3, "r²SCAN-D4": 11.33, "B2GP-PLYP-D3(BJ)": 11.29, "CCSD(T)": 11.43}, {"member": "e⁻ + SiMe2Br2 → SiMeBr2⁺ + CH3 + 2 e⁻ (X = Me)", "ωB97M-V": 11.02, "PBE0-D3(BJ)": 10.95, "r²SCAN-D4": 10.8, "B2GP-PLYP-D3(BJ)": 10.91, "CCSD(T)": 11.05}, {"member": "e⁻ + SiF2Br2 → SiFBr2⁺ + F + 2 e⁻ (X = F)", "ωB97M-V": 14.47, "PBE0-D3(BJ)": 14.35, "r²SCAN-D4": 14.48, "B2GP-PLYP-D3(BJ)": 14.43, "CCSD(T)": 14.57}, {"member": "e⁻ + SiCl2Br2 → SiClBr2⁺ + Cl + 2 e⁻ (X = Cl)", "ωB97M-V": 12.22, "PBE0-D3(BJ)": 12.2, "r²SCAN-D4": 12.2, "B2GP-PLYP-D3(BJ)": 12.12, "CCSD(T)": 12.21}, {"member": "e⁻ + SiBr2I2 → SiBr2I⁺ + I + 2 e⁻ (X = I)", "ωB97M-V": 10.3, "PBE0-D3(BJ)": 10.41, "r²SCAN-D4": 10.32, "B2GP-PLYP-D3(BJ)": 10.31, "CCSD(T)": 10.29}], "agreement": {"margin": 0.05, "all methods": {"on_each_member's_sign": {"agree": 5, "disagree": 0}, "on_each_pair's_order": {"agree": 10, "disagree": 0}}, "PBE0-D3(BJ) against ωB97M-V": {"on_each_member's_sign": {"agree": 5, "disagree": 0}, "on_each_pair's_order": {"agree": 10, "disagree": 0}, "mean_difference": -0.034, "mean_absolute_difference_as_percent_of_the_mean_size": 0.7, "mean_absolute_difference_in_changes_between_members_as_percent_of_their_mean_size": 5.3}, "r²SCAN-D4 against ωB97M-V": {"on_each_member's_sign": {"agree": 5, "disagree": 0}, "on_each_pair's_order": {"agree": 10, "disagree": 0}, "mean_difference": -0.05, "mean_absolute_difference_as_percent_of_the_mean_size": 0.5, "mean_absolute_difference_in_changes_between_members_as_percent_of_their_mean_size": 5.6}, "B2GP-PLYP-D3(BJ) against ωB97M-V": {"on_each_member's_sign": {"agree": 5, "disagree": 0}, "on_each_pair's_order": {"agree": 10, "disagree": 0}, "mean_difference": -0.064, "mean_absolute_difference_as_percent_of_the_mean_size": 0.6, "mean_absolute_difference_in_changes_between_members_as_percent_of_their_mean_size": 3.1}, "CCSD(T) against ωB97M-V": {"on_each_member's_sign": {"agree": 5, "disagree": 0}, "on_each_pair's_order": {"agree": 10, "disagree": 0}, "mean_difference": 0.034, "mean_absolute_difference_as_percent_of_the_mean_size": 0.4, "mean_absolute_difference_in_changes_between_members_as_percent_of_their_mean_size": 3.0}}}, {"quantity": "the threshold at 0 K of dissociative attachment, with the electron on what remains, in eV", "methods_and_checks": ["A threshold is the least energy that an electron has to bring for the parts at rest, with no barrier or resonance calculated, and a negative one means that the step gives out energy. Single points in PySCF, in a triple-zeta basis with diffuse functions (quadruple zeta for CCSD(T)), on ωB97X-D3(BJ) structures, with a shared spin–orbit shift and, unless the value is vertical, zero-point energy. A member may never have been made. Each ion has the lowest form that any start reached. Other isomers weren't searched for, and may lie lower. Thresholds of attachment aren't checked against measurements."], "members": [{"member": "e⁻ + SiH2Br2 → SiHBr2⁻ + H (X = H)", "ωB97M-V": 1.18, "PBE0-D3(BJ)": 1.15, "r²SCAN-D4": 1.23, "B2GP-PLYP-D3(BJ)": 1.23, "CCSD(T)": 1.24}, {"member": "e⁻ + SiMe2Br2 → SiMeBr2⁻ + CH3 (X = Me)", "ωB97M-V": 1.48, "PBE0-D3(BJ)": 1.49, "r²SCAN-D4": 1.38, "B2GP-PLYP-D3(BJ)": 1.48, "CCSD(T)": 1.46}, {"member": "e⁻ + SiF2Br2 → SiFBr2⁻ + F (X = F)", "ωB97M-V": 3.56, "PBE0-D3(BJ)": 3.49, "r²SCAN-D4": 3.69, "B2GP-PLYP-D3(BJ)": 3.64, "CCSD(T)": 3.71}, {"member": "e⁻ + SiCl2Br2 → SiClBr2⁻ + Cl (X = Cl)", "ωB97M-V": 1.47, "PBE0-D3(BJ)": 1.5, "r²SCAN-D4": 1.57, "B2GP-PLYP-D3(BJ)": 1.49, "CCSD(T)": 1.49}, {"member": "e⁻ + SiBr2I2 → SiBr2I⁻ + I (X = I)", "ωB97M-V": -0.38, "PBE0-D3(BJ)": -0.17, "r²SCAN-D4": -0.19, "B2GP-PLYP-D3(BJ)": -0.2, "CCSD(T)": -0.32}], "agreement": {"margin": 0.05, "all methods": {"on_each_member's_sign": {"agree": 5, "disagree": 0}, "on_each_pair's_order": {"agree": 9, "disagree": 0, "too_close_to_tell": 1}}, "PBE0-D3(BJ) against ωB97M-V": {"on_each_member's_sign": {"agree": 5, "disagree": 0}, "on_each_pair's_order": {"agree": 9, "disagree": 0, "too_close_to_tell": 1}, "mean_difference": 0.03, "mean_absolute_difference_as_percent_of_the_mean_size": 4.3, "mean_absolute_difference_in_changes_between_members_as_percent_of_their_mean_size": 7.6}, "r²SCAN-D4 against ωB97M-V": {"on_each_member's_sign": {"agree": 5, "disagree": 0}, "on_each_pair's_order": {"agree": 9, "disagree": 0, "too_close_to_tell": 1}, "mean_difference": 0.074, "mean_absolute_difference_as_percent_of_the_mean_size": 7.1, "mean_absolute_difference_in_changes_between_members_as_percent_of_their_mean_size": 8.1}, "B2GP-PLYP-D3(BJ) against ωB97M-V": {"on_each_member's_sign": {"agree": 5, "disagree": 0}, "on_each_pair's_order": {"agree": 9, "disagree": 0, "too_close_to_tell": 1}, "mean_difference": 0.066, "mean_absolute_difference_as_percent_of_the_mean_size": 4.1, "mean_absolute_difference_in_changes_between_members_as_percent_of_their_mean_size": 5.1}, "CCSD(T) against ωB97M-V": {"on_each_member's_sign": {"agree": 5, "disagree": 0}, "on_each_pair's_order": {"agree": 9, "disagree": 0, "too_close_to_tell": 1}, "mean_difference": 0.054, "mean_absolute_difference_as_percent_of_the_mean_size": 3.8, "mean_absolute_difference_in_changes_between_members_as_percent_of_their_mean_size": 4.6}}}]}